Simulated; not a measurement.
{"material": "TiC on GaN(000-1)", "family": "contacts to nitride semiconductors", "design": {"semiconductor": "GaN", "face": "(000-1)", "contact": "TiC"}, "name": "TiC on GaN(000-1)", "semiconductor": "GaN", "semiconductor_face": "(000-1)", "contact": "TiC", "contact_structure": "rock salt", "contact_space_group": "Fm-3m", "spin": "none, so any magnetic order is left out", "terminating_element": null, "segregated_element": null, "method": "Periodic cells of alternating semiconductor and contact, each with two interfaces and its own orientation of the contact, which takes the strain. The learned potential PET-MAD chose each cell's endings and arrangement. Our DFT code then relaxed all but the semiconductor's middle in r²SCAN (PAW, 480 eV). A barrier joins r²SCAN's Fermi level to the bulk's HSE06 band edges through the electrostatic potential in that middle, with spin–orbit coupling in the valence edge. It is the named face's, and the interface energy is the mean of that face's and the opposite one's. The interface energy is against the bulk semiconductor and the strained contact, whose strain energy is the learned potential's, at the chemical potentials given, and against the pure element for any added atoms. A relaxation has settled once its forces are under 0.12 eV/Å and the next step promises under 0.03 eV, or once they are under 0.35 eV/Å and two steps have gained under 0.03 eV.", "check_against_measurements": {"summary": "This method failed its comparison with measurements on such contacts. Against published electron barriers of 13 contacts on GaN and AlN, it was 1.16 eV off (root mean square), though studies of n-type and p-type layers differ by more than that among themselves. Within one study, the difference between two contacts was 1.00 eV off, which is worse than the 0.42 eV of predicting none. AlGaN₂, BN, most compounds and interface energies are unchecked. That comparison came before the search was made to favour stoichiometric faces, and a rerun of most of its cases was still worse than predicting none. The calculated gaps of GaN and AlN are 3.15 and 5.61 eV, against a measured 3.43 (Liu et al., MRS Proceedings) and 6.02 (Physical Review B 82, 075208, 2010). So these values are this method's, and aren't known to be a real contact's.", "properties": {}}, "notes": ["a negative interface energy may mean that the two crystals gain by reacting, or may come from a free chemical potential's being put in the middle of its range. The barrier is that of the arrangements found, and another search could give a different one", "on this polar face the barrier is rough, as the potential's slope in the semiconductor's middle is followed in a straight line to the face", "every interface is clean and at 0 K; the search lets the outer 3 to 4 Å of each crystal mix, which for a reactive metal can take up most or all of the contact, as that may be only 11 Å thick", "the search is short and can miss the lowest arrangement, and the barriers have no image lowering or band bending", "the k-mesh is shifted to leave out the zone's centre, so states at a band's very edge aren't sampled; a negative barrier means that the Fermi level lies in the band, and its size is rough", "VASP supplied the band edges' small steps from the k-mesh to the true extrema, and the spin–orbit shift", "the search could add or remove outer atoms, so the element that meets the contact needn't be the one that usually ends this face"], "caution": "Some of these results are doubtful; see the notes after them.", "electron_barrier_eV": 0.56, "hole_barrier_eV": 2.6, "hse06_band_gap_eV": 3.15, "interface_energy_J_per_m2": -0.26, "values_are": "means over the cells", "cells_without_a_result": 0, "barrier_standard_error_eV": 0.27, "barrier_standard_error_is": "from the 0.27 eV by which such a contact's cells usually scatter", "chemical_potentials_against_the_elements_eV": {"Ga": -0.65, "N": -0.65, "Ti": -1.04, "C": -1.04}, "cells": [{"contact_face": "(111)", "contact_strains_percent": [4.2, 4.2], "area_angstrom2": 26.4, "formula": "C15Ga27N30Ti19", "electron_barrier_eV": 0.56, "hole_barrier_eV": 2.6, "interface_energy_J_per_m2": -0.26, "rough_electron_barrier_at_the_opposite_face_eV": -0.65, "k_mesh": [6, 6, 1], "largest_force_eV_per_angstrom": 0.063, "relaxation_settled": true, "thickest_mixed_layer_angstrom": 0.4, "contact_atoms": 34, "contact_atoms_over_3.6_angstrom_from_the_semiconductors": 21, "structure_from_the_learned_potential": {"lattice_angstrom": [[4.783, 2.761, 0.0], [-4.783, 2.761, 0.0], [-0.003, -0.005, 38.674]], "species": ["Ti", "Ti", "Ti", "C", "C", "C", "Ti", "Ti", "Ti", "N", "N", "N", "Ti", "Ga", "Ga", "Ga", "N", "N", "N", "Ga", "Ga", "Ga", "N", "N", "N", "Ga", "Ga", "Ga", "N", "N", "N", "Ga", "Ga", "Ga", "N", "N", "N", "Ga", "Ga", "Ga", "N", "N", "N", "Ga", "Ga", "Ga", "N", "N", "N", "Ga", "Ga", "Ga", "N", "N", "N", "Ga", "Ga", "Ga", "N", "N", "N", "Ga", "Ga", "Ga", "N", "N", "N", "Ti", "Ti", "Ti", "C", "C", "C", "Ti", "Ti", "Ti", "C", "C", "C", "Ti", "Ti", "Ti", "C", "C", "C", "Ti", "Ti", "Ti", "C", "C", "C"], "cartesian_positions_angstrom": [[1.629, 2.775, -16.375], [-1.59, 2.723, -16.375], [4.755, 2.776, -16.375], [0.004, 3.676, -15.11], [-3.185, 3.676, -15.11], [3.193, 3.675, -15.028], [1.475, 4.668, -13.979], [0.125, 1.906, -13.98], [-1.59, 4.455, -13.98], [-1.592, 2.733, -12.674], [1.616, 2.765, -12.674], [4.766, 2.764, -12.673], [3.192, 3.676, -12.174], [1.417, 2.657, -10.708], [-1.592, 2.964, -10.709], [-4.602, 2.657, -10.704], [-1.593, 0.917, -10.193], [1.597, 0.919, -9.995], [0.001, 3.679, -9.995], [-1.594, 0.917, -8.119], [1.595, 0.918, -8.022], [0.0, 3.678, -8.022], [-0.015, 0.006, -7.482], [1.609, 2.766, -7.481], [-1.594, 2.741, -7.481], [-1.594, 2.752, -5.49], [-0.005, 0.003, -5.49], [1.602, 2.765, -5.489], [-3.188, 3.681, -4.895], [3.189, 3.68, -4.881], [-0.0, 3.68, -4.895], [-3.188, 3.682, -2.917], [3.188, 3.682, -2.917], [0.0, 3.682, -2.917], [-1.594, 2.761, -2.277], [0.0, 0.0, -2.277], [1.594, 2.761, -2.277], [-1.594, 2.761, -0.32], [0.0, 0.0, -0.32], [1.594, 2.761, -0.32], [-3.188, 3.682, 0.32], [3.188, 3.682, 0.32], [0.0, 3.682, 0.32], [-3.188, 3.682, 2.277], [3.188, 3.682, 2.277], [0.0, 3.682, 2.277], [-1.594, 2.761, 2.917], [0.0, 0.0, 2.917], [1.594, 2.761, 2.917], [-1.593, 2.764, 4.86], [0.001, 0.003, 4.86], [1.595, 2.764, 4.86], [-3.188, 3.684, 5.515], [3.189, 3.684, 5.515], [0.0, 3.684, 5.515], [0.0, 3.686, 7.449], [1.594, 0.924, 7.449], [-1.594, 0.924, 7.449], [-1.594, 2.765, 8.109], [1.594, 2.765, 8.109], [-0.0, 0.003, 8.109], [-1.592, 2.766, 10.03], [1.596, 2.766, 10.03], [0.002, 0.004, 10.03], [0.001, 3.686, 10.694], [-1.593, 0.925, 10.694], [1.596, 0.925, 10.694], [-0.0, 3.681, 12.677], [3.188, 3.681, 12.677], [-3.189, 3.681, 12.677], [1.593, 4.6, 13.599], [-1.595, 4.6, 13.599], [-0.001, 1.839, 13.599], [1.592, 2.76, 15.046], [-1.596, 2.76, 15.046], [-0.003, 5.521, 15.046], [-3.189, 3.678, 16.155], [3.187, 3.678, 16.155], [-0.001, 3.678, 16.155], [1.593, 4.6, 17.438], [-1.595, 4.598, 17.438], [0.001, 1.838, 17.438], [1.594, 2.755, 18.638], [-1.594, 2.754, 18.638], [-0.001, 5.516, 18.638], [-3.188, 3.676, 19.876], [3.189, 3.676, 19.862], [0.001, 3.676, 19.876], [1.594, 4.594, 21.103], [-1.594, 4.592, 21.103], [0.001, 1.832, 21.103]]}, "structure_relaxed_in_r2scan": {"lattice_angstrom": [[4.783, 2.761, 0.0], [-4.783, 2.761, 0.0], [-0.001, -0.004, 38.581]], "species": ["Ti", "Ti", "Ti", "C", "C", "C", "Ti", "Ti", "Ti", "N", "N", "N", "Ti", "Ga", "Ga", "Ga", "N", "N", "N", "Ga", "Ga", "Ga", "N", "N", "N", "Ga", "Ga", "Ga", "N", "N", "N", "Ga", "Ga", "Ga", "N", "N", "N", "Ga", "Ga", "Ga", "N", "N", "N", "Ga", "Ga", "Ga", "N", "N", "N", "Ga", "Ga", "Ga", "N", "N", "N", "Ga", "Ga", "Ga", "N", "N", "N", "Ga", "Ga", "Ga", "N", "N", "N", "Ti", "Ti", "Ti", "C", "C", "C", "Ti", "Ti", "Ti", "C", "C", "C", "Ti", "Ti", "Ti", "C", "C", "C", "Ti", "Ti", "Ti", "C", "C", "C"], "cartesian_positions_angstrom": [[1.606, 2.767, -16.35], [-1.593, 2.751, -16.351], [4.773, 2.767, -16.35], [-0.0, 3.679, -15.087], [-3.187, 3.679, -15.087], [3.189, 3.681, -14.933], [1.452, 4.681, -13.987], [0.144, 1.919, -13.987], [-1.593, 4.433, -13.985], [-1.594, 2.774, -12.67], [1.584, 2.754, -12.672], [4.794, 2.754, -12.672], [3.189, 3.681, -12.261], [1.42, 2.66, -10.741], [-1.594, 2.962, -10.74], [-4.608, 2.66, -10.741], [-1.594, 0.92, -10.187], [1.594, 0.92, -9.995], [0.0, 3.681, -9.995], [-1.594, 0.921, -8.172], [1.594, 0.921, -8.055], [0.0, 3.682, -8.055], [-0.017, 0.01, -7.473], [1.611, 2.771, -7.473], [-1.594, 2.742, -7.473], [-1.594, 2.751, -5.506], [-0.009, 0.005, -5.506], [1.603, 2.766, -5.506], [-3.188, 3.681, -4.886], [3.188, 3.682, -4.87], [0.0, 3.682, -4.886], [-3.188, 3.682, -2.917], [3.188, 3.682, -2.917], [0.0, 3.682, -2.917], [-1.594, 2.761, -2.277], [0.0, 0.0, -2.277], [1.594, 2.761, -2.277], [-1.594, 2.761, -0.32], [0.0, 0.0, -0.32], [1.594, 2.761, -0.32], [-3.188, 3.682, 0.32], [3.188, 3.682, 0.32], [0.0, 3.682, 0.32], [-3.188, 3.682, 2.277], [3.188, 3.682, 2.277], [0.0, 3.682, 2.277], [-1.594, 2.761, 2.917], [0.0, 0.0, 2.917], [1.594, 2.761, 2.917], [-1.594, 2.762, 4.875], [-0.0, 0.001, 4.875], [1.594, 2.762, 4.875], [-3.188, 3.682, 5.505], [3.188, 3.682, 5.505], [0.0, 3.682, 5.505], [-0.0, 3.683, 7.464], [1.594, 0.922, 7.464], [-1.594, 0.922, 7.464], [-1.594, 2.762, 8.094], [1.594, 2.763, 8.094], [0.0, 0.001, 8.094], [-1.594, 2.763, 10.055], [1.594, 2.763, 10.055], [-0.0, 0.002, 10.055], [-0.0, 3.683, 10.68], [-1.594, 0.922, 10.679], [1.594, 0.922, 10.68], [-0.002, 3.682, 12.712], [3.188, 3.683, 12.712], [-3.188, 3.682, 12.712], [1.595, 4.602, 13.635], [-1.594, 4.603, 13.639], [-0.001, 1.841, 13.635], [1.596, 2.76, 15.057], [-1.594, 2.762, 15.06], [-0.002, 5.521, 15.057], [-3.188, 3.68, 16.165], [3.188, 3.682, 16.168], [-0.001, 3.68, 16.165], [1.594, 4.6, 17.44], [-1.594, 4.6, 17.442], [-0.001, 1.838, 17.44], [1.591, 2.756, 18.621], [-1.595, 2.761, 18.621], [0.002, 5.518, 18.621], [-3.189, 3.678, 19.834], [3.188, 3.68, 19.844], [-0.0, 3.678, 19.834], [1.595, 4.597, 21.069], [-1.594, 4.597, 21.071], [-0.001, 1.836, 21.069]]}}], "notes_on_the_results": {"known_limit": "This design's search didn't favour stoichiometric faces.", "notes": ["in cell 1 the two interfaces together hold much more N than the semiconductor's formula gives, as the search could add and remove atoms; a real contact with less N to draw on could have another barrier", "the chemical potentials given are in the middle of the range that the two crystals allow; the search could add or remove atoms at those, as if from a reservoir, and the interface energy includes what that gained; had the two crystals been their only source, with pure elements left over, the same cells would give about 1.6 J/m², or less if those elements reacted in turn"]}, "run_times": ["structure search with the learned potential PET-MAD, 2 runs (91 to 197 atoms): 455 to 749 s each on 16 vCPUs (AMD EPYC).", "r²SCAN relaxation in our DFT code (91 atoms): 113 s on 16 vCPUs (AMD EPYC).", "r²SCAN single point in our DFT code (91 atoms): 235 s on 16 vCPUs (AMD EPYC)."]}